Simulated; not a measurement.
{"formula": "CsYMo2O8", "space_group": "P2/c", "property": "Seebeck coefficient against doping and temperature", "of": {"carriers": "electrons"}, "method": {"name": "Boltzmann equation at a constant relaxation time, on HSE06's bands with spin–orbit coupling, as our own script fitted them to its levels and r²SCAN's", "program": "The DFT code and BoltzTraP2 26.3.1", "known_error": "In our only tests with gaps over 1 eV in r²SCAN, on three oxides and TiCoSb, whose gaps reach 2.2 eV, it fell short of all 14 measured coefficients, typically by a third. Our checks add no k-points between the lines that a note describes, so a value can occasionally be off by several times what they show, above all where many bands cross near an edge, as in a supercell."}, "notes": ["Each mass is that of one parabolic band with as many electrons and the same conductivity or Seebeck coefficient.", "The values without an axis are for grains of all orientations side by side. In so low a symmetry the axes are the conductivity's principal ones, which are found anew at each doping and temperature.", "While one sign of carrier conducts, the coefficient depends on how the relaxation time changes with energy, and not on its length. The second set of values has scattering in proportion to the density of states, which in doped crystals missed measurements by more, nearly always falling short, and sometimes had the wrong sign.", "Doping only moves the Fermi level in the static crystal's bands, which is crude at 10²¹ per cm³. Phonon drag and polarons are left out, and whether the crystal can be so doped or so heated isn't calculated.", "The remaining notes are on the crystal's structure and ground state.", "In a wide-gap oxide of Ti, V, Nb, Ta, Mo or W, the gap in r²SCAN is typically 0 to 15% below the measured edge of absorption, by our tests."], "caution": "Some of these results are doubtful; see the notes after them.", "structure": {"cell": {"a": 9.654, "b": 5.036, "c": 8.002, "beta": 93.01}, "sites": [["Cs", "2e", 0, 0.0602, 0.25], ["Y", "2f", 0.5, -0.0013, 0.25], ["Mo", "4g", 0.3064, 0.4783, 0.4874], ["O", "4g", 0.1421, 0.3883, 0.9746], ["O", "4g", 0.3161, 0.26, 0.3137], ["O", "4g", 0.3157, 0.2632, 0.6637], ["O", "4g", 0.434, 0.2503, 0.9959]], "relaxed_in": "r²SCAN", "starting_structure": "a calculated one from the Materials Project"}, "values": {"net_doping_per_cm3": [1e+18, 1e+19, 1e+20, 1e+21], "seebeck_coefficient_microvolt_per_K": {"300 K": [-641, -443, -249, -94], "600 K": [-736, -538, -341, -157], "900 K": [-790, -591, -394, -202]}, "seebeck_coefficient_with_scattering_by_density_of_states_microvolt_per_K": {"300 K": [-601, -404, -210, -23], "600 K": [-677, -478, -281, -87], "900 K": [-727, -529, -331, -135]}, "seebeck_coefficient_by_axis_microvolt_per_K": {"best conducting": {"300 K": [-638, -440, -257, -97], "600 K": [-738, -540, -343, -156], "900 K": [-789, -591, -393, -200]}, "second": {"300 K": [-649, -451, -246, -90], "600 K": [-732, -534, -337, -153], "900 K": [-785, -587, -389, -197]}, "third": {"300 K": [-595, -398, -208, -108], "600 K": [-759, -561, -368, -212], "900 K": [-838, -640, -444, -258]}}, "conductivity_over_relaxation_time_1e18_per_ohm_m_s": {"300 K": [0.0092, 0.092, 0.9, 7.3], "600 K": [0.0062, 0.062, 0.61, 5.0], "900 K": [0.0042, 0.042, 0.41, 3.6]}, "conductivity_over_relaxation_time_by_axis_1e18_per_ohm_m_s": {"best conducting": {"300 K": [0.013, 0.13, 1.3, 11], "600 K": [0.0093, 0.092, 0.91, 7.6], "900 K": [0.0062, 0.062, 0.61, 5.4]}, "second": {"300 K": [0.013, 0.13, 1.3, 10], "600 K": [0.0086, 0.086, 0.84, 6.9], "900 K": [0.0057, 0.057, 0.56, 4.9]}, "third": {"300 K": [0.0013, 0.013, 0.11, 0.65], "600 K": [0.00077, 0.0076, 0.074, 0.63], "900 K": [0.00062, 0.0062, 0.061, 0.58]}}, "fermi_level_above_the_conduction_band_bottom_eV": {"300 K": [-0.13, -0.07, -0.01, 0.09], "600 K": [-0.33, -0.21, -0.09, 0.05], "900 K": [-0.56, -0.38, -0.2, -0.01]}, "conductivity_mass_in_electron_masses": {"300 K": [3.1, 3.1, 3.1, 3.9], "600 K": [4.5, 4.5, 4.6, 5.6], "900 K": [6.8, 6.8, 6.9, 7.8]}, "seebeck_mass_in_electron_masses": {"300 K": [3.1, 3.1, 3.1, 3.3], "600 K": [3.3, 3.3, 3.3, 3.3], "900 K": [3.3, 3.3, 3.3, 3.2]}, "highest_power_factor_over_relaxation_time_1e10_W_per_m_K2_s": {"300 K": 7.2, "600 K": 13, "900 K": 15}, "doping_at_that_power_factor_per_cm3": {"300 K": 4e+20, "600 K": 8e+20, "900 K": 1e+21}, "seebeck_coefficient_at_that_power_factor_microvolt_per_K": {"300 K": -143, "600 K": -177, "900 K": -202}, "gap_of_these_bands_eV": 5.03}, "ground_state": {"method": "r²SCAN", "program": "dft", "energy_above_hull_meV_per_atom": 0, "magnetic_order": "none"}, "notes_on_the_results": {"notes": ["The bands are r²SCAN's, corrected by a fit to HSE06's own levels at 36 k-points. Near the edges the fit misses a point that is left out of it by about 6 meV, on average.", "The bands have a gap of 5.03 eV, against a gap of 3.94 eV in r²SCAN with spin–orbit coupling.", "Within 0.3 eV of their bottom, the conduction bands have minima at the zone-boundary point k = (0.5, 0, 0) (one valley), at a point near k = (0.06, 0.4, −0.25) (2 valleys, 0.12 eV higher), at the zone-boundary point k = (0, 0.5, 0.5) (one valley, 0.15 eV higher), at Γ (one valley, 0.18 eV higher) and further off at other points. Here k is in the reciprocal axes of the conventional cell. Valleys with a barrier of under 15 meV between them count as one. Where two bands cross, the interpolation can make the crossing look like a valley.", "The sums count the calculated bands' states within 1.2 eV of the band edges, with BoltzTraP2's limit on the Fermi function's argument (fd._FD_XMAX) set to 60. For the second set, our script finds the mean squared velocity at each energy in bins of 0.005 meV, on up to eight randomly shifted k-meshes.", "BoltzTraP2 interpolated the bands from 332 k-points that symmetry leaves distinct, and misses further points near the edges by about 2 meV. The crystal's lattice planes lie up to 9.6 Å apart, so each k-point near a band edge was put on a line of 12 across the zone, at right angles to those planes. As a check, the sums were repeated with lines of half as many, and with a Fourier series that is smoother from one line to the next, each time with other random shifts. That changes the given tables of Seebeck coefficients and conductivities by 3% or less, with a coefficient's size taken as at least 86 μV/K and at most 500.", "The highest power factor is sought among the dopings of 10¹⁷ to 10²¹ per cm³ that give the coefficient the carriers' own sign, and leave the Fermi level within 0.5 eV of the gap. At 900 K it is still rising at one of those limits."]}, "run_times": {"this_property": ["r²SCAN+SOC single point with band energies, 5 runs (24 atoms, 24 k-points): from 21 s (bands at 6 k-points) to 57 s (bands at 52 k-points) on 16 vCPUs (Intel Xeon), summing to 3.9 min.", "Gaussian-process model of a hybrid's correction to the bands, 3 runs: 1 to 4 s each on 4 vCPUs (AMD EPYC), summing to 7 s.", "HSE06+SOC single point with band energies, 4 runs (24 atoms, 12 k-points, light settings): from 86 s (bands at 6 k-points) to 1.8 min (bands at 9 k-points) on 32 vCPUs (Intel Xeon), summing to 6.3 min.", "r²SCAN+SOC single point with band energies, 3 runs (24 atoms, 24 k-points, bands at 63 k-points): 1.9 to 2.1 min each on 16 vCPUs (Intel Xeon), summing to 5.9 min.", "BoltzTraP2, band interpolation and Boltzmann transport, 3 runs (24 atoms, 23 bands): from 24 s (170 irreducible k-points) to 34 s (332 irreducible k-points) on 4 vCPUs (AMD EPYC), summing to 90 s.", "BoltzTraP2, band interpolation and search for valleys (24 atoms, 23 bands, 149 irreducible k-points): 3 s on 4 vCPUs (AMD EPYC).", "Together these used 6.0 vCPU-hours."]}}